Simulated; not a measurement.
{"formula": "Ta6GaAl", "space_group": "R-3", "property": "Bader charges", "method": {"name": "r²SCAN, with Bader's analysis of the density", "program": "our DFT code", "known_error": "In our tests on over 100 crystals, our DFT code's and VASP's mean charges of an element differed by 0.01 e in the median, and by about 0.3 e at most, in perchlorates, where our DFT code's match a calculation with all the electrons."}, "notes": ["A Bader charge is not an oxidation state: in a salt it's usually smaller, and in an alloy it also counts how the atoms share the space.", "Our own script averages the atoms' charges, and gives any maximum of the density on a bond between two like atoms of a non-metal or metalloid to those atoms.", "Electrons between the atoms, as in an electride, count as an atom's unless the density has a maximum there.", "The values leave out spin–orbit coupling."], "values": {"mean_charges_e": {"Ta": 0.1, "Ga": -0.87, "Al": 0.29}, "mean_basin_volumes_Å3": {"Ta": 18.1, "Ga": 17.2, "Al": 12.7}}, "structure": {"cell": {"a": 7.372, "c": 8.809}, "sites": [["Ta", "18f", 0.0059, 0.2582, 0.2451], ["Ga", "3a", 0, 0, 0], ["Al", "3b", 0, 0, 0.5]], "relaxed_in": "r²SCAN", "starting_structure": "a calculated one from the Alexandria database"}, "ground_state": {"method": "r²SCAN", "program": "our DFT code", "energy_above_hull_meV_per_atom": 85, "magnetic_order": "none"}, "run_times": {"this_property": ["Our DFT code, r²SCAN single point with Bader charges (8 atoms, 686 k-points): 58 s on 4 vCPUs (AMD EPYC)."]}}